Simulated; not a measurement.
{"formula": "Pm2TbIn3Se6", "space_group": "C2/m", "property": "band gap", "method": {"name": "HSE06, without phonons or spin–orbit coupling", "program": "our DFT code", "known_error": "In our tests on six semiconductors with 4f electrons in the core, HSE06's gap was narrower than the measured one, mostly an edge of absorption, by 0.35 eV on average and by up to 0.6."}, "notes": ["Real 4f levels can lie within the gap, and absorb light below it.", "The gap with spin–orbit coupling isn't calculated, since our PAW files with 4f electrons in the core are only scalar-relativistic.", "Spin–orbit coupling, which is left out, may narrow this gap.", "Coordinates of k are in the reciprocal axes of the conventional cell.", "The remaining notes are on the crystal's structure and ground state.", "Pm and Tb are calculated as trivalent, with their 4f electrons held in the core, so those moments and levels are left out. Their PAW files are pslibrary's, regenerated with an added f projector that was set by agreement with VASP."], "values": {"band_gap_eV": 1.01, "gap_type": "indirect", "valence_top_at": "zone-boundary point k = (0, 0, 0.5)", "conduction_bottom_at": "zone-boundary point k = (0.5, 0.5, −0.5)", "least_direct_gap_eV": 1.72, "least_direct_gap_at": "zone-boundary point k = (0, 0, 0.5)", "band_gap_with_spin_orbit_eV": null}, "structure": {"cell": {"a": 7.236, "b": 12.528, "c": 8.033, "beta": 107.47}, "sites": [["Pm", "4g", 0, 0.3334, 0], ["Tb", "2a", 0, 0, 0], ["In", "2d", 0, 0.5, 0.5], ["In", "4h", 0, 0.1675, 0.5], ["Se", "4i", 0.2556, 0, 0.7843], ["Se", "8j", 0.2347, 0.1636, 0.2137]], "relaxed_in": "r²SCAN+rVV10", "starting_structure": "a calculated one from the Alexandria database"}, "ground_state": {"method": "r²SCAN+rVV10", "program": "our DFT code", "energy_above_hull_meV_per_atom": 64, "band_gap_eV": 0.72, "magnetic_order_without_4f_moments": "none"}, "run_times": {"this_property": ["Our DFT code, HSE06 single point with band energies (12 atoms, 45 k-points, bands at 6 k-points): 3.3 min on 16 vCPUs (AMD EPYC)."]}}